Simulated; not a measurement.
{"formula": "C2H5ClCuO4", "space_group": "P2_1/c", "property": "Bader charges", "method": {"name": "r²SCAN+rVV10, with Bader's analysis of the density", "program": "our DFT code", "known_error": "In our tests on over 100 crystals, our DFT code's and VASP's mean charges of an element differed by 0.01 e in the median, and by about 0.3 e at most, in perchlorates, where our DFT code's match a calculation with all the electrons."}, "notes": ["Sites are numbered by element in the order of the structure's list, and are given only where an element's atoms differ by 0.05 e or more.", "A Bader charge is not an oxidation state: in a salt it's usually smaller, and in an alloy it also counts how the atoms share the space.", "Our own script averages the atoms' charges, and gives any maximum of the density on a bond between two like atoms of a non-metal or metalloid to those atoms.", "The remaining notes are on the crystal's structure and ground state.", "r²SCAN binds monovalent Cu in oxides too weakly against divalent Cu and the metal, by about 0.1 eV for each Cu atom in our test against measurement. So it makes Cu₂O unstable against CuO and Cu, though the real one is stable. r²SCAN binds monovalent Cu in halides too weakly against divalent Cu and the metal, by 0.3 to 0.5 eV for each Cu atom in our tests against measurement. So it makes the real CuCl, CuBr and CuI unstable, and halides with less Cu too stable.", "Without a U, the gap in r²SCAN+rVV10 of a compound with moments on an open d shell can be several times too narrow.", "r²SCAN+rVV10 can choose the wrong magnetic order, or give one to a crystal that really has none."], "caution": "The crystal's structure or ground state is in some doubt; see the notes after the results.", "values": {"mean_charges_e": {"Cu": 1.19, "H": 0.43, "C": 1.09, "O": -1.22, "Cl": -0.63}, "charges_of_unlike_sites_e": {"H1": 0.62, "H2": 0.65, "H3": 0.09, "H4": 0.11, "H5": 0.66, "C1": 0.45, "C2": 1.72, "O1": -1.21, "O2": -1.27, "O3": -1.21, "O4": -1.17}, "mean_basin_volumes_Å3": {"Cu": 10.5, "H": 3.3, "C": 6.1, "O": 15.2, "Cl": 28.9}}, "structure": {"cell": {"a": 7.591, "b": 9.827, "c": 7.406, "beta": 110.13}, "sites": [["Cu", "4e", 0.2141, 0.1459, 0.3521], ["H", "4e", 0.019, 0.5617, 0.7133], ["H", "4e", 0.0937, 0.5228, 0.1837], ["H", "4e", 0.2923, 0.7017, -0.0135], ["H", "4e", 0.3708, 0.7712, 0.2201], ["H", "4e", 0.3998, 0.1406, 0.8475], ["C", "4e", 0.4123, 0.7083, 0.1205], ["C", "4e", 0.461, 0.5664, 0.1997], ["O", "4e", 0.0343, 0.0015, 0.3204], ["O", "4e", 0.3397, 0.0012, 0.7406], ["O", "4e", 0.3782, 0.0198, 0.2834], ["O", "4e", 0.4314, 0.2317, 0.9158], ["Cl", "4e", 0.056, 0.2177, 0.9852]], "relaxed_in": "r²SCAN+rVV10", "starting_structure": "a measured one from the Crystallography Open Database"}, "ground_state": {"method": "r²SCAN+rVV10", "program": "our DFT code", "energy_above_hull_meV_per_atom": 98, "magnetic_order": "ferromagnetic", "kind_of_order_is_decided_in_this_method": false}, "notes_on_the_results": {"notes": ["The remaining notes are on the crystal's structure and ground state.", "The magnetic order is undecided, since the lowest states are too close to rank with confidence."]}, "run_times": {"this_property": ["Our DFT code, r²SCAN+rVV10 single point with Bader charges (52 atoms, 72 k-points, spin-polarised): 66 s on 16 vCPUs (AMD EPYC)."]}}